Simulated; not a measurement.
{"material": "amorphous SiO₂/largely crystalline HfO₂ with an oxide layer of 50% In and 50% Li, at 3.6×10¹⁴ cations/cm²", "family": "thinner and thicker dipole layers between amorphous silica and largely crystalline hafnia", "design": {"dopant": "Li", "codopant": "In", "share": 50, "cations": 4}, "added_cations_1e14_per_cm2": {"In": 1.81, "Li": 1.81}, "method": "Learned potentials made this structure. NEP89 quenched the two films, and PET-MAD relaxed them, and then, with every mass set to 25 u, melted the middle of the stack at 5000 K, held it at 3200 K for 4.5 ps, cooled it to 1400 K in 9 ps and then to 100 K, and relaxed it. r²SCAN at 500 eV (PAW, Γ point, dipole correction) then relaxed it for up to 12 steps, towards 0.12 eV/Å. Atoms tagged 0 stayed where the potentials put them, and those tagged 2 moved as one body. The undoped stacks' and crystalline oxides' values were calculated beforehand in the DFT code, with the same PAW files. A threshold shift is the vacuum step of a blank, which is the same stack with a layer of HfO₂, less this stack's. The blank's layer has as many cations as this one. What HSE06 adds to the blank is taken from a blank with eight. No cell was tested for whether bonds still join the silica to the hafnia.", "check_against_measurements": "At this dose the method failed its check. With La, Al and Y, mean shifts from the blank were 0.165 V off, where predicting no shift gives 0.166, though the three came out in the measured order. From the stack with no layer, which wasn't the check's zero, they were 0.05 V off. The measured values were interpolated or scaled from other doses, and the other elements and quantities are unchecked at this one. No measured shift was compared for In. No measured shift was compared for Li.", "limits": "There is no silicon channel, gate metal or fixed charge, and the layer was put at the interface by hand. The potentials have no explicit long-range electrostatics. PET-MAD's energies favour large dipoles more than r²SCAN's do, so it probably exaggerates differences between layers. The slab's free faces can set its gap. The melt's height is fixed by an assumed volume for each oxide, which the added thickness mostly repeats.", "note": "This is one small glass. Its step scatters from glass to glass by 0.6 to 1.2 V, depending on the layer, so only the mean of many is a prediction. A state's shares are as the DFT code divides it among the atoms, and another division would give other shares.", "zero_of_the_shifts": "The blank only adds HfO₂ to HfO₂, which should shift nothing, yet its vacuum step lies 0.21 ± 0.05 V from that of the stack with no layer, for an unknown cause. So the zero of these shifts is unsure by about that much, and those from the blank were mostly more negative than the measured ones.", "threshold_shift_of_all_cells_V": {"mean": -0.477, "standard_error": 0.083, "cells": 128, "mean_from_the_stack_with_no_layer": -0.264}, "r2SCAN": {"vacuum_step_hafnia_less_silica_eV": -1.096, "slab_gap_eV": 3.71, "highest_filled_state_shares": {"O": 0.95, "Si": 0.0, "Hf": 0.05, "In": 0.0, "Li": 0.0}, "lowest_empty_state_shares": {"O": 0.47, "Si": 0.0, "Hf": 0.29, "In": 0.23, "Li": 0.01}, "threshold_shift_V": 0.177, "largest_force_left_eV_per_angstrom": 0.109, "dopants": {"In": {"effective_coordination_number": 4.79, "oxygen_bond_angstrom": 2.13, "share_of_its_oxygens_on_Si": 0.3, "share_of_its_oxygens_on_Hf": 0.9}, "Li": {"effective_coordination_number": 2.76, "oxygen_bond_angstrom": 1.972, "share_of_its_oxygens_on_Si": 0.6, "share_of_its_oxygens_on_Hf": 1.0}}, "Si_O_Si_bridges": 43, "oxygens_on_one_Si": 10, "O_O_bonds": 0}, "structure_from_the_learned_potentials": {"cell_angstrom": [10.5, 10.5, 27.0], "elements": "O Si O Si O O O O O O Si O Si O O O O Si O Si O O O Si O O Si O O O O Si Si Si O O Si O Si O O O O O O O Si Si Si O Si O Si Si O Si O O O O Si O Si Si O O O O O O Si O O Hf O O Hf Hf Hf Hf O Hf O O Hf O Hf Hf Hf Hf O Hf O O O Hf O O Hf Hf O O O O O O O O O O O Hf Hf O O O O O Hf O Hf Hf O Hf Hf O O O Hf O O O O O O O Hf O O O O O O O In Li O O O In Li O", "tags": "01110011101001001010010001100110000011100011000111010000011110111111101121121222211212222111122112211222212212121121222121121112222112111112121111111111", "positions_angstrom": [[3.092, 1.121, 7.404], [9.81, 8.714, 10.978], [2.814, 5.906, 9.969], [7.534, 10.458, 10.424], [2.183, 6.984, 5.613], [3.866, 6.94, 7.654], [1.759, 2.32, 9.328], [9.905, 8.265, 9.432], [0.783, 1.052, 11.321], [9.058, 6.115, 8.322], [3.695, 8.937, 12.444], [5.565, 9.463, 7.246], [1.804, 0.98, 8.37], [0.058, 5.925, 10.417], [3.583, 2.873, 5.59], [0.832, 9.074, 6.252], [9.863, 2.91, 10.077], [8.568, 6.41, 6.812], [1.899, 10.194, 9.347], [7.041, 9.083, 7.808], [3.903, 4.361, 7.887], [9.139, 7.568, 11.896], [1.005, 6.893, 7.925], [4.42, 4.039, 6.373], [9.868, 6.897, 5.922], [5.141, 5.857, 9.924], [7.415, 1.202, 13.016], [9.535, 0.22, 5.244], [8.294, 2.97, 7.873], [3.882, 5.556, 12.555], [3.055, 10.231, 11.716], [8.001, 0.454, 5.776], [0.483, 0.132, 5.978], [3.167, 1.306, 5.799], [6.786, 10.088, 5.038], [8.024, 4.979, 6.189], [1.944, 3.101, 13.393], [6.295, 4.279, 12.657], [7.658, 3.966, 11.878], [7.524, 7.674, 7.054], [7.779, 2.079, 5.598], [0.487, 0.898, 7.425], [6.997, 9.257, 9.447], [8.79, 5.021, 12.259], [7.997, 10.326, 7.305], [5.934, 3.531, 6.58], [3.774, 6.914, 6.009], [8.364, 2.781, 9.458], [1.646, 10.253, 10.948], [0.825, 8.971, 11.484], [7.532, 3.424, 6.521], [4.143, 7.847, 11.352], [3.947, 5.738, 8.76], [5.308, 9.598, 5.649], [4.627, 8.132, 5.298], [0.841, 7.464, 6.401], [4.285, 0.281, 5.232], [7.662, 1.342, 9.654], [6.732, 0.258, 11.829], [8.984, 10.069, 11.004], [0.826, 2.528, 10.654], [4.343, 5.45, 5.545], [10.34, 6.75, 9.048], [3.998, 6.247, 11.09], [7.476, 3.87, 10.271], [0.536, 6.083, 13.008], [1.418, 3.476, 11.859], [2.764, 8.281, 13.614], [8.556, 0.408, 13.826], [1.712, 0.873, 5.167], [9.916, 6.11, 11.919], [8.156, 2.499, 12.39], [3.725, 3.016, 19.955], [4.086, 8.826, 15.242], [10.214, 10.239, 16.102], [8.925, 8.262, 21.91], [9.968, 1.305, 14.99], [10.222, 3.011, 21.538], [2.311, 8.264, 20.437], [4.974, 3.012, 21.539], [6.446, 10.012, 20.147], [6.571, 1.158, 16.114], [10.287, 4.626, 18.047], [8.974, 6.511, 19.952], [8.793, 10.006, 17.807], [8.925, 1.264, 21.909], [10.222, 6.511, 21.537], [10.223, 10.011, 21.538], [7.559, 1.262, 20.434], [4.748, 4.187, 13.783], [2.34, 8.314, 18.383], [5.598, 3.992, 17.631], [5.455, 6.062, 17.594], [8.974, 10.011, 19.952], [3.676, 8.265, 21.913], [6.627, 7.607, 16.776], [3.546, 2.667, 13.314], [3.676, 4.768, 21.914], [2.31, 4.765, 20.438], [3.573, 6.847, 17.788], [3.293, 6.869, 15.805], [0.866, 4.762, 21.96], [3.676, 1.265, 21.912], [8.926, 4.763, 21.91], [1.197, 6.514, 20.149], [1.021, 1.911, 13.925], [8.976, 3.012, 19.951], [6.119, 8.261, 21.958], [0.286, 2.757, 16.356], [6.447, 3.011, 20.149], [5.348, 4.033, 15.677], [4.973, 10.011, 21.539], [1.314, 4.417, 16.689], [10.285, 8.524, 17.99], [6.118, 1.262, 21.96], [10.236, 0.997, 18.232], [1.197, 3.012, 20.15], [1.197, 10.014, 20.15], [7.56, 4.762, 20.434], [7.703, 1.23, 18.273], [2.309, 1.263, 20.438], [9.666, 6.625, 17.787], [7.736, 8.279, 18.39], [7.559, 8.262, 20.434], [1.242, 10.001, 17.596], [2.774, 4.884, 18.011], [2.459, 9.699, 16.112], [3.725, 10.013, 19.954], [4.973, 6.511, 21.538], [6.446, 6.511, 20.147], [3.726, 6.515, 19.954], [7.479, 4.174, 18.102], [4.813, 0.196, 15.751], [0.868, 8.262, 21.962], [5.883, 7.8, 14.98], [2.429, 1.013, 18.297], [9.241, 2.748, 17.847], [5.338, 1.979, 17.54], [0.642, 6.232, 16.254], [0.868, 1.261, 21.962], [8.294, 6.565, 16.463], [6.118, 4.761, 21.96], [4.792, 8.573, 17.376], [8.379, 2.192, 15.975], [4.223, 0.122, 17.849], [4.492, 0.957, 13.782], [4.836, 9.573, 13.384], [2.084, 4.311, 14.58], [6.26, 1.644, 14.074], [1.775, 6.598, 14.415], [6.626, 8.908, 13.665], [7.321, 9.818, 16.373]]}, "structure_after_r2SCAN": {"cell_angstrom": [10.5, 10.5, 27.0], "elements": "O Si O Si O O O O O O Si O Si O O O O Si O Si O O O Si O O Si O O O O Si Si Si O O Si O Si O O O O O O O Si Si Si O Si O Si Si O Si O O O O Si O Si Si O O O O O O Si O O Hf O O Hf Hf Hf Hf O Hf O O Hf O Hf Hf Hf Hf O Hf O O O Hf O O Hf Hf O O O O O O O O O O O Hf Hf O O O O O Hf O Hf Hf O Hf Hf O O O Hf O O O O O O O Hf O O O O O O O In Li O O O In Li O", "tags": "01110011101001001010010001100110000011100011000111010000011110111111101121121222211212222111122112211222212212121121222121121112222112111112121111111111", "positions_angstrom": [[3.092, 1.121, 7.404], [9.829, 8.705, 10.948], [2.77, 5.849, 9.922], [7.568, 10.436, 10.379], [2.183, 6.984, 5.613], [3.866, 6.94, 7.654], [1.731, 2.326, 9.304], [9.931, 8.243, 9.411], [0.743, 1.01, 11.264], [9.058, 6.115, 8.322], [3.664, 8.865, 12.384], [5.565, 9.463, 7.246], [1.804, 0.98, 8.37], [0.027, 5.912, 10.44], [3.583, 2.873, 5.59], [0.832, 9.074, 6.252], [9.825, 2.907, 10.088], [8.568, 6.41, 6.812], [1.952, 10.199, 9.352], [7.041, 9.083, 7.808], [3.903, 4.361, 7.887], [9.11, 7.588, 11.873], [1.005, 6.893, 7.925], [4.42, 4.039, 6.373], [9.868, 6.897, 5.922], [5.114, 5.857, 9.933], [7.609, 1.066, 12.986], [9.535, 0.22, 5.244], [8.294, 2.97, 7.873], [3.797, 5.58, 12.52], [3.029, 10.23, 11.786], [8.001, 0.454, 5.776], [0.483, 0.132, 5.978], [3.167, 1.306, 5.799], [6.786, 10.088, 5.038], [8.024, 4.979, 6.189], [2.104, 2.89, 13.299], [6.222, 4.238, 12.727], [7.571, 3.929, 11.909], [7.524, 7.674, 7.054], [7.779, 2.079, 5.598], [0.487, 0.898, 7.425], [6.999, 9.227, 9.436], [8.669, 5.046, 12.232], [7.997, 10.326, 7.305], [5.934, 3.531, 6.58], [3.774, 6.914, 6.009], [8.322, 2.778, 9.467], [1.654, 10.235, 10.948], [0.843, 8.938, 11.47], [7.532, 3.424, 6.521], [4.005, 7.846, 11.199], [3.947, 5.738, 8.76], [5.308, 9.598, 5.649], [4.627, 8.132, 5.298], [0.841, 7.464, 6.401], [4.285, 0.281, 5.232], [7.618, 1.335, 9.626], [6.834, 0.161, 11.822], [9.055, 10.085, 10.868], [0.794, 2.496, 10.629], [4.343, 5.45, 5.545], [10.348, 6.724, 9.052], [3.92, 6.23, 11.052], [7.401, 3.831, 10.292], [0.416, 6.025, 13.068], [1.452, 3.372, 11.853], [2.803, 8.134, 13.563], [8.895, 0.303, 13.59], [1.712, 0.873, 5.167], [9.842, 6.095, 11.93], [8.131, 2.479, 12.386], [3.92, 2.549, 19.82], [4.3, 8.487, 15.092], [10.434, 9.82, 15.969], [9.12, 7.796, 21.775], [10.259, 0.945, 14.908], [10.417, 2.544, 21.403], [2.506, 7.797, 20.302], [5.169, 2.545, 21.405], [6.64, 9.545, 20.013], [6.802, 0.746, 16.097], [10.462, 4.246, 17.922], [9.169, 6.044, 19.817], [9.006, 9.561, 17.67], [9.12, 0.798, 21.775], [10.417, 6.044, 21.403], [10.418, 9.544, 21.404], [7.754, 0.795, 20.299], [4.666, 4.266, 13.86], [2.55, 7.852, 18.252], [5.695, 3.613, 17.571], [5.694, 5.704, 17.46], [9.169, 9.544, 19.818], [3.871, 7.798, 21.778], [6.851, 7.212, 16.563], [3.735, 2.623, 13.199], [3.87, 4.302, 21.779], [2.504, 4.298, 20.303], [3.804, 6.438, 17.601], [3.564, 6.418, 15.564], [1.061, 4.295, 21.825], [3.87, 0.798, 21.778], [9.12, 4.297, 21.776], [1.392, 6.047, 20.014], [1.322, 1.611, 13.848], [9.171, 2.545, 19.817], [6.314, 7.794, 21.823], [0.526, 2.389, 16.267], [6.642, 2.544, 20.014], [5.358, 3.727, 15.647], [5.168, 9.544, 21.404], [1.494, 4.083, 16.583], [10.487, 8.099, 17.886], [6.313, 0.795, 21.826], [10.419, 0.57, 18.101], [1.391, 2.545, 20.016], [1.392, 9.547, 20.015], [7.755, 4.295, 20.3], [7.882, 0.771, 18.139], [2.504, 0.796, 20.303], [9.784, 6.233, 17.671], [7.97, 7.778, 18.233], [7.754, 7.796, 20.3], [1.44, 9.554, 17.491], [3.063, 4.436, 17.814], [2.678, 9.265, 16.035], [3.92, 9.546, 19.819], [5.168, 6.044, 21.403], [6.641, 6.045, 20.012], [3.92, 6.048, 19.819], [7.627, 3.758, 18.003], [5.036, -0.192, 15.686], [1.062, 7.795, 21.827], [6.066, 7.419, 14.759], [2.623, 0.573, 18.187], [9.45, 2.34, 17.73], [5.52, 1.602, 17.447], [0.863, 5.942, 16.234], [1.062, 0.794, 21.827], [8.488, 6.14, 16.262], [6.313, 4.294, 21.825], [4.991, 8.155, 17.2], [8.631, 1.755, 15.894], [4.417, -0.296, 17.741], [4.72, 0.812, 13.723], [4.931, 9.338, 13.256], [2.188, 4.107, 14.476], [6.51, 1.302, 14.136], [1.829, 6.429, 14.359], [6.675, 8.444, 13.308], [7.536, 9.371, 16.241]]}, "run_times": ["melt and quench of 2 cells with the learned potential PET-MAD, 64 runs (152 atoms): 3,425 to 6,943 s each on 4 vCPUs (AMD EPYC, Intel Xeon).", "r²SCAN relaxation, 128 runs (152 atoms): 103 to 882 s each on 16 vCPUs (AMD EPYC, Intel Xeon).", "HSE06 single point, 4 runs (152 atoms): 341 to 690 s each on 16 vCPUs (AMD EPYC, Intel Xeon)."]}